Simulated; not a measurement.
{"formula": "K2Cr2GeSe6", "space_group": "C2/m", "property": "orbital make-up of the electronic states", "method": {"name": "r²SCAN+rVV10, with Löwdin's projections of the states", "program": "our DFT code", "known_error": "In our tests on 61 crystals, our DFT code and VASP agreed within 0.05 eV on a centre and 1 point on a share nine times in ten, but another choice of orbitals often changes a share by 10 to 60% of itself, and typically moves a centre by 0.1 eV, or by 0.3 for an early metal's d and 0.7 for a metal's p."}, "notes": ["Our DFT code projects the states on free atoms' orbitals, made orthogonal by Löwdin's method, and our own script averages over energy, so counts and shares are approximate.", "A shell's centre is the mean energy of the middle 80% of its filled states, over all its element's atoms, and its marks are the means around their 10% and 90% points. Its count includes its share of the bonds, so a formally empty shell has one too.", "Energies are from the valence-band top, and states are counted down to −17 eV. A shell may have gaps between its marks, so its centre is a mean and needn't be a level. Weight in a distant band can pull a mark far out, and the centre too.", "The shares of the highest filled and the lowest empty state are means over any states that are degenerate with them. Those within 0.3 eV can differ, since a flatter band nearby can outweigh that state.", "The rest of the states lies in shells that aren't named, such as most elements' outer s, or in no orbital, as between the atoms. Most metals' empty p shells aren't projected on, so their neighbours' counts and shares take in part of that weight.", "These states are calculated without spin–orbit coupling, which would split Se 4p.", "The remaining notes are on the crystal's structure and ground state.", "Without a U, the gap in r²SCAN+rVV10 of a compound with moments on an open d shell can be several times too narrow.", "r²SCAN+rVV10 can choose the wrong magnetic order, or give one to a crystal that really has none."], "values": {"filled_shells": {"K 3p": {"electrons_per_atom": 6.0, "centre_eV": -14.06, "lower_mark_eV": -14.2, "upper_mark_eV": -13.7}, "Cr 3d": {"electrons_per_atom": 4.7, "centre_eV": -1.91, "lower_mark_eV": -4.3, "upper_mark_eV": -0.7}, "Ge 4s": {"electrons_per_atom": 1.4, "centre_eV": -8.81, "lower_mark_eV": -13.9, "upper_mark_eV": -5.4}, "Ge 4p": {"electrons_per_atom": 2.2, "centre_eV": null, "lower_mark_eV": null, "upper_mark_eV": -1.8}, "Se 4p": {"electrons_per_atom": 4.7, "centre_eV": -2.37, "lower_mark_eV": -4.6, "upper_mark_eV": -0.6}}, "shares_within_0.3_eV_of_the_valence_band_top_percent": {"Se 4p": 86, "Cr 3d": 9, "Ge 4p": 2, "the rest": 3}, "shares_within_0.3_eV_of_the_conduction_band_bottom_percent": {"Se 4p": 48, "Ge 4s": 24, "Cr 3d": 21, "Ge 4p": 1, "the rest": 7}, "shares_of_the_highest_filled_state_percent": {"Se 4p": 93, "Ge 4p": 3, "Cr 3d": 2, "the rest": 2}, "shares_of_the_lowest_empty_state_percent": {"Se 4p": 46, "Ge 4s": 24, "Cr 3d": 23, "Ge 4p": 1, "the rest": 7}}, "structure": {"cell": {"a": 6.422, "b": 11.116, "c": 7.963, "beta": 105.42}, "sites": [["K", "4g", 0, 0.1674, 0], ["Cr", "4h", 0, 0.3326, 0.5], ["Ge", "2c", 0, 0, 0.5], ["Se", "4i", 0.2744, 0, 0.3182], ["Se", "8j", 0.2291, 0.1671, 0.6806]], "relaxed_in": "r²SCAN+rVV10", "starting_structure": "a calculated one from the Alexandria database"}, "ground_state": {"method": "r²SCAN+rVV10", "program": "our DFT code", "energy_above_hull_meV_per_atom": 39, "magnetic_order": "antiferromagnetic"}, "notes_on_the_results": {"notes": ["Part of Ge 4p lies far down, among the s bands, which pull its lower mark down to −12.8 eV, and can pull its centre too, which comes out at −5.67 eV, so neither is given as a value.", "The highest energy at which K 3p holds most of the states is −13.80 eV, with no empty range between that and the next filled states."]}, "run_times": {"this_property": ["Our DFT code, r²SCAN+rVV10 single point with density of states (22 atoms, 80 k-points, 324-point k-mesh for the density of states, spin-polarised): 5.4 min on 16 vCPUs (Intel Xeon)."]}}